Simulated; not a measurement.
{"formula": "Zr2V3Fe", "space_group": "R-3m", "property": "plasma frequency and Fermi velocity", "method": {"name": "r²SCAN", "program": "The DFT code and BoltzTraP2 26.3.1", "known_error": "In our tests on 28 metals, its plasma frequencies missed the measured ones by 13% in the median and were mostly too high, most of all in the magnets Fe and FeSn, at 1.7 and 2.6 times the measured."}, "notes": ["BoltzTraP2 interpolated the bands from 580 irreducible k-points. The sums over the Fermi surface are at 300 K, without spin–orbit coupling. The plasma frequency is Drude's, unscreened. All electrons are taken to have one mean free path λ, which isn't calculated. Correlations that make electrons heavier are left out.", "These are the figures of the magnetic order that is given, and can change much with that order.", "The remaining notes are on the crystal's structure and ground state.", "r²SCAN puts the magnetic metals Cr, Fe and Co too low in energy beside many of their compounds, so one that has been made can seem unstable, most of all where that element is among its competing phases.", "r²SCAN can give a metal moments that are too large, or that the real one lacks, and can choose the wrong order."], "values": {"plasma_frequency_eV": 3.47, "rms_fermi_velocity_1e5_m_per_s": 3.13, "resistivity_times_mean_free_path_1e-16_ohm_m2": 14.2, "lowest_plasma_frequency_eV": 3.38, "highest_plasma_frequency_eV": 3.64, "resistivity_times_mean_free_path_along_best_axis_1e-16_ohm_m2": 12.9, "resistivity_times_mean_free_path_along_worst_axis_1e-16_ohm_m2": 14.9, "spin_polarisation_of_current_percent": 20}, "structure": {"cell": {"a": 5.263, "c": 12.099}, "sites": [["Zr", "6c", 0, 0, 0.3741], ["V", "9d", 0.5, 0, 0.5], ["Fe", "3a", 0, 0, 0]], "relaxed_in": "r²SCAN", "starting_structure": "a calculated one from the Materials Project"}, "ground_state": {"method": "r²SCAN", "program": "dft", "energy_above_hull_meV_per_atom": 3, "magnetic_order": "ferrimagnetic"}, "notes_on_the_results": {"notes": ["The plasma frequency is 3.38 eV in the ab plane and 3.64 along c, with a root mean square of 3.47.", "The resistivity times λ is 14.9 × 10⁻¹⁶ Ω m² in the ab plane and 12.9 along c, with a harmonic mean of 14.2.", "The mean plasma frequency is 2.68 eV for the majority spin and 2.19 eV for the minority spin, which add in squares. In these sums the two spins have 0.26 and 0.50 states per eV and atom, with root-mean-square velocities of 4.16 and 2.43 × 10⁵ m/s. With one relaxation time, the current's spin polarisation is 20%, in favour of the majority spin."]}, "run_times": {"this_property": ["r²SCAN single point with band energies, 5 runs (6 atoms, 1,024 k-points, spin-polarised): from 13 s (bands at 85 k-points) to 23 s (bands at 320 k-points) on 16 vCPUs (AMD EPYC), summing to 90 s.", "BoltzTraP2, band interpolation and Boltzmann transport, 3 runs (6 atoms, 12 bands): from 7 s (85 irreducible k-points) to 8 s (580 irreducible k-points) on 4 vCPUs (AMD EPYC), summing to 22 s.", "Together these used 25 vCPU-minutes."]}}